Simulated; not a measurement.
{"formula": "La2Zn3In3", "space_group": "Pmmm", "property": "electric field gradients and quadrupole couplings", "method": {"name": "r²SCAN", "program": "dft", "known_error": "In our tests on 74 crystals, 83 quadrupole couplings of various elements lay typically 10% from the measured ones, and within 25% four times in five, though small ones can be far off."}, "notes": ["The gradients are for atoms at rest. Vzz is the tensor's principal value of largest size. A coupling is the size of eQVzz/h, for the isotope's tabulated quadrupole moment Q (Stone, IAEA, INDC(NDS)-0833, 2021). A site's number counts its element's sites in the structure's order.", "Spin–orbit coupling is left out, which can move the gradients at and beside In. In our tests it moved some heavy elements' by next to nothing, and Bi's in Bi₂Se₃ by over half."], "caution": "Some of these results are doubtful; see the notes after them.", "structure": {"cell": {"a": 4.658, "b": 4.463, "c": 9.448}, "sites": [["La", "2q", 0, 0, 0.2434], ["Zn", "1e", 0, 0.5, 0], ["Zn", "2t", 0.5, 0.5, 0.2711], ["In", "1b", 0.5, 0, 0], ["In", "1d", 0.5, 0, 0.5], ["In", "1g", 0, 0.5, 0.5]], "relaxed_in": "r²SCAN", "starting_structure": "a guess, made by putting other elements into a known structure and scaling its cell"}, "values": {"sites": {"La": {"Vzz_1e21_V_per_m2": 1.46, "asymmetry": 0.53, "isotope": "139La", "quadrupole_coupling_size_MHz": 7.26, "highest_NQR_line_MHz": 1.51}, "Zn1": {"Vzz_1e21_V_per_m2": -3.28, "asymmetry": 0.67, "isotope": "67Zn", "quadrupole_coupling_size_MHz": 9.67, "highest_NQR_line_MHz": 2.7}, "Zn2": {"Vzz_1e21_V_per_m2": 1.85, "asymmetry": 0.56, "isotope": "67Zn", "quadrupole_coupling_size_MHz": 5.45, "highest_NQR_line_MHz": 1.55}, "In1": {"Vzz_1e21_V_per_m2": 16.2, "asymmetry": 0.47, "Vzz_axis": "along b", "isotope": "115In", "quadrupole_coupling_size_MHz": 303, "highest_NQR_line_MHz": 49.6}, "In2": {"Vzz_1e21_V_per_m2": 9.89, "asymmetry": 0.53, "Vzz_axis": "along b", "isotope": "115In", "quadrupole_coupling_size_MHz": 185, "highest_NQR_line_MHz": 30.1}, "In3": {"Vzz_1e21_V_per_m2": 10.9, "asymmetry": 0.65, "Vzz_axis": "along a", "isotope": "115In", "quadrupole_coupling_size_MHz": 204, "highest_NQR_line_MHz": 32.8}}}, "ground_state": {"method": "r²SCAN", "program": "dft", "energy_above_hull_meV_per_atom": 200, "magnetic_order": "none"}, "notes_on_the_results": {"notes": ["By Löwdin's projections, In1's p orbital along the axis of Vzz holds 0.67 electrons, and the two across it 0.87 each on average; In2's p orbital along the axis of Vzz holds 0.68 electrons, and the two across it 0.80 each on average; In3's p orbital along the axis of Vzz holds 0.69 electrons, and the two across it 0.81 each on average. These counts move charge from anions to cations, so they compare only between sites with like neighbours, and to about 0.03 electron. In our tests an imbalance of under 0.2 electron followed the gradient poorly.", "At La, Zn1 and Zn2, a coarser mesh of k-points may change the gradient by up to a quarter, or by 0.04 × 10²¹ V/m² where it is small."]}, "run_times": {"this_property": ["r²SCAN single point with electric field gradients, 2 runs (8 atoms): 13 s (990 k-points) and 24 s (2,028 k-points) on 16 vCPUs (AMD EPYC).", "r²SCAN single point (8 atoms, 448 k-points): 33 s on 4 vCPUs (AMD EPYC).", "Together these used 12 vCPU-minutes."]}}